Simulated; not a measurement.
{"formula": "Mn2Cm3Sb3O14", "space_group": "R-3m", "property": "relaxed structure and formation energy", "method": {"name": "r²SCAN+U (U = 1.7 eV on Mn)", "program": "dft", "known_error": "On oxides and halides with a U in our tests, it missed measured formation enthalpies by 0.03 eV per atom and volumes by 1% on average."}, "notes": ["DFT took every step of the relaxation. No distortion of lower symmetry was looked for, except any that an order of spins or orbitals brings, so the crystal may be unstable against one.", "The values with spin–orbit coupling rest on a further run, with no atom moved and the spins started along c. All the others leave it out. With Pa to Cm we haven't tested the coupling's effect on the formation energy against measurement, and it can differ much between functionals and between programs.", "The hull is built from a list of measured and predicted phases of these elements, in the same method. Most of those were relaxed by a learned potential and then loosely by DFT, which in a few left the potential's cell as it was.", "The energies of the metals with a U, and of O₂, F₂ and Cl₂, each have a shift that is fitted to measured formation enthalpies.", "The density takes Cm's mass number as 247.", "A label such as Mn1 counts that element's sites, in the structure's order.", "Our list of phases has no other structure of this formula, so none was compared.", "Nearly all the compounds of Cm from which the hull is built are copies of like elements' compounds, so a missing competing phase is likelier than usual.", "Curium has no stable isotope, so this crystal is radioactive.", "In our tests on oxides, the gap in r²SCAN with a U missed measured ones by 0.5 eV on average, and was about as often too wide as too narrow.", "r²SCAN+U can choose the wrong magnetic order, or give one to a crystal that really has none."], "caution": "Some of these results are doubtful; see the notes after them.", "structure": {"cell": {"a": 7.487, "c": 17.613}, "sites": [["Mn", "3a", 0, 0, 0], ["Mn", "3b", 0, 0, 0.5], ["Cm", "9d", 0.5, 0, 0.5], ["Sb", "9e", 0.5, 0, 0], ["O", "6c", 0, 0, 0.115], ["O", "18h", 0.1325, 0.8675, 0.6859], ["O", "18h", 0.149, 0.851, 0.4429]], "relaxed_in": "r²SCAN+U (U = 1.7 eV on Mn)", "before_relaxation": {"source": "a guess, made by putting other elements into another crystal's structure, with its cell estimated from like compounds, by learned potentials and a fit to DFT's volumes", "space_group": "R-3m", "cell": {"a": 7.479, "c": 17.593}, "sites": [["Mn", "3a", 0, 0, 0], ["Mn", "3b", 0, 0, 0.5], ["Cm", "9d", 0.5, 0, 0.5], ["Sb", "9e", 0.5, 0, 0], ["O", "6c", 0, 0, 0.1142], ["O", "18h", 0.1321, 0.8679, 0.6857], ["O", "18h", 0.1475, 0.8525, 0.4428]]}}, "values": {"formation_energy_eV_per_atom": -2.514, "energy_above_hull_meV_per_atom": 0, "band_gap_eV": 1.34, "gap_is_direct": false, "least_direct_gap_eV": 1.39, "density_g_per_cm3": 8.39, "volume_Å3_per_atom": 12.95, "magnetic_order": "ferrimagnetic", "kind_of_order_is_decided_in_this_method": false, "net_moment_μB_per_formula_unit": 7.0, "formation_energy_with_spin_orbit_eV_per_atom": -2.496, "band_gap_with_spin_orbit_eV": 1.31, "dimensions_of_bonding": 3, "is_polar": false, "nearest_neighbours_Å": {"Sb–O": 1.94, "Mn–O": 2.02, "Cm–O": 2.35}, "neighbours": {"Mn1": "8 O (2 at 2.02 and 6 at 2.63 Å, the nearest two 180° apart)", "Mn2": "6 O at 2.18 Å [MnO₆ octahedron, angles 80 to 100°]", "Cm": "8 O (2 at 2.35, 4 at 2.50 and 2 at 2.63 Å) [distorted CmO₈ cube]", "Sb": "6 O (2 at 1.94 and 4 at 2.01 Å) [SbO₆ octahedron, angles 84 to 96°]", "O1": "1 Mn at 2.02 Å and 3 Cm at 2.35 Å", "O2": "2 Sb at 2.01 Å (138° apart), 1 Mn at 2.63 Å and 1 Cm at 2.63 Å", "O3": "1 Sb at 1.94 Å, 1 Mn at 2.18 Å (Sb–O–Mn 124°) and 2 Cm at 2.50 Å"}, "shortest_distances_of_other_pairs_Å": {"Mn–Cm": 3.65, "Mn–Sb": 3.65, "Cm–Sb": 3.65, "Cm–Cm": 3.74, "Sb–Sb": 3.74}, "lowest_mixture_of_other_formulas": [{"formula": "Mn3Cm2Sb3O14", "space_group": "C2/m", "share_of_atoms": 0.667, "formation_energy_eV_per_atom": -2.292, "structure_is_by_analogy": true}, {"formula": "Cm3SbO7", "space_group": "Cmcm", "share_of_atoms": 0.2, "formation_energy_eV_per_atom": -3.098, "structure_is_by_analogy": true}, {"formula": "CmSbO4", "space_group": "P2_1/c", "share_of_atoms": 0.073, "formation_energy_eV_per_atom": -2.579, "structure_is_by_analogy": true}, {"formula": "Cm3Sb5O12", "space_group": "I-43m", "share_of_atoms": 0.061, "formation_energy_eV_per_atom": -2.371, "structure_is_by_analogy": true}], "energy_above_that_mixture_meV_per_atom": -35}, "notes_on_the_results": {"notes": ["Through its 8 O, Mn1 shares edges with 6 Cm and 6 Sb. Through its 6 O, Mn2 shares edges with 6 Cm, and corners with 6 Sb. Through its 8 O, Cm shares edges with 4 Mn, 4 Cm and 4 Sb. Through its 6 O, Sb shares edges with 2 Mn and 4 Cm, and corners with 2 Mn and 4 Sb (Sb–O–Sb 138°).", "The formation energy is relative to Mn's fitted energy, antiferromagnetic distorted double hcp Cm, rhombohedral Sb and O₂'s fitted energy.", "The relaxed crystal is itself among the listed phases, one built by analogy with a form of Pr₃Mn₂Sb₃O₁₄.", "The magnetic order is undecided, since the lowest states are too close to rank with confidence.", "Occupations of the d shells' natural orbitals, out of 1 for each spin, with U = 1.7 eV on Mn: Mn1, majority 1.00 × 4, 0.96 and minority 0.11, 0.04 × 2, 0.03 × 2; Mn2, majority 1.00 × 2, 0.99 × 3 and minority 0.09 × 2, 0.03 × 2, 0.02.", "The band gap is indirect, from the zone-boundary point k = (0.5, 0, 0.5) to Γ. Both edges of the gap belong to the majority spin. The least direct gap within one spin lies at Γ. Here k is in the reciprocal axes of the conventional cell."]}, "run_times": {"relaxation_and_ground_state": ["r²SCAN+U single point, 5 runs (22 atoms, 50 k-points, spin-polarised): from 57 s to 76 s (both of those: light settings) on 4 vCPUs (Intel Xeon), summing to 5.4 min.", "r²SCAN+U single point, 8 runs (spin-polarised): from 16 s (22 atoms, 50 k-points, light settings) to 40 s (44 atoms, 25 k-points, light settings) on 16 vCPUs, summing to 3.8 min.", "r²SCAN+U relaxation (22 atoms, 50 k-points, spin-polarised, 8 steps): 82 s on 16 vCPUs (Intel Xeon).", "r²SCAN+U single point with band energies, 3 runs (22 atoms, spin-polarised): from 38 s (3×3×3 k-mesh, bands at 14 k-points) to 1.8 min (5×5×5 k-mesh, bands at 70 k-points) on 16 vCPUs (Intel Xeon), summing to 3.6 min.", "r²SCAN+U+SOC single point with band energies (22 atoms, 3×3×3 k-mesh, bands at 14 k-points): 3.5 min on 16 vCPUs (Intel Xeon).", "Together these used 3.6 vCPU-hours."]}}